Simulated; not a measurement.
{"formula": "Rh6Zn5Si", "space_group": "Immm", "property": "surface energy and work function", "of": {"face": "(1 0 0)", "termination": "Rh6Zn5Si, with Rh6Zn5Si at 2.09 Å beneath it as cut"}, "method": {"name": "r²SCAN on a slab", "program": "dft", "known_error": "In our r²SCAN tests, work functions were 0.2 eV too low on average and up to 0.7 (37 faces of 16 crystals), and five elements' mean surface energies within 21% of measurement; compounds' are untested."}, "notes": ["The surface stress is rough: in our test on one face of a metal, it went from 0.8 to 1.9 N/m with the mesh and the thickness.", "The cut breaks 26.6 Rh–Zn (2.55 to 2.63 Å), 16.0 Rh–Rh (2.91 to 3.08 Å), 10.7 Zn–Zn (2.89 to 2.95 Å) and 5.3 Rh–Si (2.52 Å) bonds per nm², for the two new faces together.", "The slab is bare and stoichiometric. A learned potential (PET-OMat) chose its cut and starting positions, from which r²SCAN relaxed it. A reconstruction may have been missed, and no other thickness was tried."], "structure": {"cell": {"a": 4.191, "b": 5.974, "c": 12.57}, "sites": [["Rh", "4g", 0, 0.2652, 0], ["Rh", "8l", 0, 0.2418, 0.3397], ["Zn", "2b", 0, 0.5, 0.5], ["Zn", "4i", 0, 0, 0.1657], ["Zn", "4j", 0.5, 0, 0.3244], ["Si", "2c", 0.5, 0.5, 0]], "relaxed_in": "r²SCAN", "starting_structure": "a guess, made by putting other elements into another crystal's structure, and relaxing or resizing it with learned potentials", "slab": {"atoms": 60, "thickness_A": 10.5, "surface_cell": {"a": 5.97, "b": 12.57, "gamma": 90.0}}}, "values": {"surface_energy_J_per_m2": 1.9, "work_function_eV": 4.8, "tensile_surface_stress_averaged_over_directions_N_per_m": 2.4, "outer_atoms_move_out_from_slab_middle_A": {"Rh": -0.07, "Zn": 0.07, "Si": -0.16}}, "ground_state": {"method": "r²SCAN", "program": "dft", "energy_above_hull_meV_per_atom": 0, "magnetic_order": "none"}, "run_times": {"this_property": ["The learned potential PET-OMat, first guess at the structure, which DFT may not use (12 atoms): 8 s on 4 vCPUs (AMD EPYC).", "The learned potential PET-OMat, screening and relaxations of candidate slabs, 3 runs (at most 112 atoms): from 18 s (1 face) to 3.6 min (15 faces) on 16 vCPUs (AMD EPYC), summing to 4.8 min.", "r²SCAN relaxation in a fixed cell, 4 runs (cell with vacuum): from 17 s (24 atoms, 63 k-points, 4 steps) to 63 s (48 atoms, 27 k-points, 5 steps) on 16 vCPUs, summing to 2.2 min.", "r²SCAN single point, 8 runs: from 15 s (24 atoms, 130 k-points, cell with vacuum) to 3.0 min (24 atoms, 104 k-points, cell with vacuum) on 16 vCPUs, summing to 9.4 min.", "Together these used 4.4 vCPU-hours.", "These runs were for 4 cuts of its faces together."]}}